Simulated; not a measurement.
{"formula": "C2H6O2", "space_group": "P2_12_12_1", "property": "point defect", "of": {"defect": "H vacancy", "site": ["H", "4a", 0.122, 0.1219, 0.3224]}, "method": {"name": "DD-RSH-CAM supercell at one k-point, with the atoms held where r²SCAN+rVV10 left them after a search in PBEsol, and corrected for its size", "program": "VASP 6.6.1, with our DFT code for the band gap and the permittivities, and pydefect 0.10.1 for the correction"}, "notes": ["In our tests on nine oxides of Zn, Cd or main-group metals, DD-RSH-CAM's gap was always wider than the measured one, by 0.7 eV on average. So this gap may be too wide, and levels may lie nearer one edge or both than is given.", "The remaining notes are on the crystal's structure and ground state.", "In a crystal of molecules, the gap in r²SCAN+rVV10 was typically 35 to 45% narrower than by G₀W₀ in our tests."], "caution": "Some of these results are doubtful; see the notes after them.", "values": {"host_band_gap_eV": 10.5, "stable_charges": [1, 0, -1], "transition_levels": [{"charges": "+1/0", "above_valence_band_eV": 5.35, "below_conduction_band_eV": 5.15}, {"charges": "0/-1", "above_valence_band_eV": 7.89, "below_conduction_band_eV": 2.6}]}, "structure": {"cell": {"a": 4.803, "b": 6.724, "c": 9.124}, "sites": [["C", "4a", 0.0257, -0.0099, 0.3712], ["C", "4a", 0.1009, 0.9786, 0.5315], ["H", "4a", 0.0122, 0.8437, 0.5798], ["H", "4a", 0.0934, 0.6014, 0.8026], ["H", "4a", 0.1069, 0.8591, 0.3144], ["H", "4a", 0.122, 0.1219, 0.3224], ["H", "4a", 0.1612, 0.3726, 0.6228], ["H", "4a", 0.1717, 0.0289, 0.0421], ["O", "4a", 0.0054, 0.649, 0.894], ["O", "4a", 0.2318, 0.5056, 0.6502]], "relaxed_in": "r²SCAN+rVV10", "starting_structure": "a measured one from the Crystallography Open Database"}, "ground_state": {"method": "r²SCAN+rVV10", "program": "our DFT code", "energy_above_hull_meV_per_atom": 157, "magnetic_order": "none"}, "notes_on_the_results": {"notes": ["Charges from +3 to −1 were calculated, in a supercell of 160 atoms whose images lie 11.3 Å apart. There, at one mean-value k-point, away from Γ, VASP relaxed ten defect structures with PBEsol, and then, with r²SCAN+rVV10, the best at each charge that the defect held. A relaxation stops, often at its first step in the second functional, once it is predicted to gain under 4 meV more in the first or 8 meV in the second, and that gain is counted. One that runs out of steps may have up to 50 meV left. The size correction (after Kumagai and Oba) uses a static permittivity of 2.9 to 3.4 by axis. Of two sites it is on the one that is lowest at a charge of +1, by 0.35 eV in PBEsol. Its other charges were started only there, and on another site its levels may differ. Of the six sites that H has, only three were calculated.", "VASP then ran DD-RSH-CAM on three of the defect's structures and on the perfect cell, with the atoms held. Those are the states that were stable in r²SCAN or might become so, and the hybrid hasn't tested any other charge. The valence-band top is the perfect cell's highest level, moved by r²SCAN's step from its k-point to the true top, and the gap of 10.5 eV is DD-RSH-CAM's by our DFT code. DD-RSH-CAM's share of exact exchange falls from 100% at short range to 42% at long range, which is the inverse of the crystal's electronic permittivity, and is half way between at 0.3 Å.", "As the Fermi level rises through the gap, the defect's charge goes from +1 to 0, then −1. (+1/0) lies 5.35 eV above the valence-band top and 5.15 eV below the conduction-band bottom. (0/−1) lies 7.89 eV above the valence-band top and 2.60 eV below the conduction-band bottom.", "Counting from the valence-band top, the study from r²SCAN+rVV10's energies, in HSE06's gap of 7.4 eV, has (+1/0) at 3.31 eV; (0/−1) at 5.47 eV. That puts (+1/0) 4.12 eV and (0/−1) 1.96 eV below HSE06's conduction-band bottom.", "At a charge of +1, its nearest C (at first 1.09 Å away) moves about 0.35 Å outwards, and 4 atoms have between them formed 2 H–O bonds of 0.99 to 1.04 Å. At a charge of 0, with one unpaired electron and 72% of the atoms' spin on one C, its nearest C (at first 1.09 Å away) moves about 0.05 Å outwards. At a charge of −1, its nearest C (at first 1.09 Å away) moves about 0.15 Å inwards.", "At a charge of +1, DD-RSH-CAM leaves a force of 2.2 eV/Å, net of any in the perfect cell, on an atom, so that state might gain up to some tenths of an eV by relaxing.", "It didn't settle on every site, so a lower one may have been missed.", "The remaining notes are on the crystal's structure and ground state.", "Its volume ends 8% smaller than in the measured structure from which it began. The calculation leaves out thermal and zero-point expansion."], "on_the_method": {"known_error": "This sort of defect wasn't checked systematically, but donors' levels deeper than 0.1 eV were 0.4 eV from measured ones on average, and anion vacancies' 0.2 eV."}}, "run_times": {"this_property": ["Our DFT code, r²SCAN DFPT permittivity and Born charges with their ground state (40 atoms, 36 k-points, further k-points of its own for the field's response): 14 s on 16 vCPUs (Intel Xeon).", "Our DFT code, RPA@r²SCAN dielectric matrix at one q-point with its ground state (40 atoms, 2 k-points, 1,229 empty bands, 150 eV screening cutoff): 15 s on 16 vCPUs (AMD EPYC).", "Our DFT code, DD-RSH-CAM single point (40 atoms, 16 k-points): 57 s on 16 vCPUs (Intel Xeon).", "Our DFT code, DD-RSH-CAM's screened stand-in single point with band energies (40 atoms, 16 k-points, bands at 1 k-point): 92 s on 16 vCPUs (Intel Xeon).", "Our DFT code, r²SCAN single point (40 atoms, 36 k-points): 8 s on 4 vCPUs (Intel Xeon).", "Our DFT code, r²SCAN single point (40 atoms, 120 k-points): 8 s on 16 vCPUs (AMD EPYC).", "Our DFT code, r²SCAN single point with band energies, 2 runs (40 atoms): 10 s (90 k-points, bands at 4 k-points) and 13 s (36 k-points, bands at 69 k-points) on 16 vCPUs.", "Our DFT code, r²SCAN single point with band energies (40 atoms, 36 k-points, bands at 10 k-points): 17 s on 4 vCPUs (Intel Xeon).", "Our DFT code, HSE06 single point with band energies (40 atoms, 16 k-points, bands at 1 k-point): 62 s on 16 vCPUs (Intel Xeon).", "Our DFT code, r²SCAN DFPT Γ-point phonons, permittivity and Born charges with their ground state (40 atoms, 36 k-points, further k-points of its own for the field's response): 67 s on 16 vCPUs (Intel Xeon).", "pydefect, finite-size charge corrections, 10 runs: 2 to 4 s each on 4 vCPUs (Intel Xeon), summing to 24 s.", "Its runs, timed or not, include those on the perfect crystal, and the semilocal search for the defect's structures."]}}